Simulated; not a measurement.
{"formula": "YSb4Te7", "space_group": "P-3m1", "property": "orbital make-up of the electronic states", "method": {"name": "r²SCAN+rVV10, with Löwdin's projections of the states", "program": "our DFT code", "known_error": "In our tests on 61 crystals, our DFT code and VASP agreed within 0.05 eV on a centre and 1 point on a share nine times in ten, but another choice of orbitals often changes a share by 10 to 60% of itself, and typically moves a centre by 0.1 eV, or by 0.3 for an early metal's d and 0.7 for a metal's p."}, "notes": ["Our DFT code projects the states on free atoms' orbitals, made orthogonal by Löwdin's method, and our own script averages over energy, so counts and shares are approximate.", "A shell's centre is the mean energy of the middle 80% of its filled states, over all its element's atoms, and its marks are the means around their 10% and 90% points. Its count includes its share of the bonds, so a formally empty shell has one too.", "Energies are from the Fermi level, and states are counted down to −17 eV. A shell may have gaps between its marks, so its centre is a mean and needn't be a level. Weight in a distant band can pull a mark far out, and the centre too.", "Densities of states are of both spins, and are converged to about 5%, except beside narrow peaks and in dips. Those at the Fermi level are averaged over about 0.1 eV, so beside a steep edge they take in its tail.", "The rest of the states lies in shells that aren't named, such as most elements' outer s, or in no orbital, as between the atoms. Most metals' empty p shells aren't projected on, so their neighbours' counts and shares take in part of that weight.", "The d shell of Y is wide enough to take in part of the neighbours' states, so its weight in the filled states and at the Fermi level can be too high.", "These states are calculated without spin–orbit coupling, which would split Sb 5p and Te 5p."], "values": {"filled_shells": {"Y 4d": {"electrons_per_atom": 1.9, "centre_eV": null, "lower_mark_eV": null, "upper_mark_eV": -1.0}, "Sb 5s": {"electrons_per_atom": 1.9, "centre_eV": -9.73, "lower_mark_eV": -13.2, "upper_mark_eV": -3.0}, "Sb 5p": {"electrons_per_atom": 2.8, "centre_eV": null, "lower_mark_eV": null, "upper_mark_eV": -2.0}, "Te 5s": {"electrons_per_atom": 1.8, "centre_eV": -12.03, "lower_mark_eV": -13.4, "upper_mark_eV": -8.0}, "Te 5p": {"electrons_per_atom": 4.3, "centre_eV": -3.58, "lower_mark_eV": -6.4, "upper_mark_eV": -1.7}}, "states_at_the_fermi_level_per_eV_per_atom": 0.36, "mean_states_per_eV_per_atom_in_ranges_from_the_fermi_level": {"−1.5 to 0 eV": 0.19, "−0.3 to 0 eV": 0.27, "0 to 0.3 eV": 0.54, "0 to 1.5 eV": 0.91}, "shares_at_the_fermi_level_percent": {"Sb 5p": 51, "Te 5p": 21, "Y 4d": 16, "Te 5s": 6, "Sb 5s": 1, "the rest": 6}, "states_at_the_fermi_level_per_eV_per_atom_of_its_element": {"Y 4d": 0.68, "Sb 5s": 0.012, "Sb 5p": 0.55, "Te 5s": 0.035, "Te 5p": 0.13}}, "structure": {"cell": {"a": 4.345, "c": 24.103}, "sites": [["Y", "1a", 0, 0, 0], ["Sb", "2d", "1/3", "2/3", 0.1689], ["Sb", "2d", "1/3", "2/3", 0.4203], ["Te", "1b", 0, 0, 0.5], ["Te", "2c", 0, 0, 0.2332], ["Te", "2d", "1/3", "2/3", 0.649], ["Te", "2d", "1/3", "2/3", 0.9255]], "relaxed_in": "r²SCAN+rVV10", "starting_structure": "a calculated one from the Open Quantum Materials Database"}, "ground_state": {"method": "r²SCAN+rVV10", "program": "our DFT code", "energy_above_hull_meV_per_atom": 74, "magnetic_order": "none"}, "notes_on_the_results": {"notes": ["Part of Y 4d lies far down, among the s bands, which pull its lower mark down to −10.0 eV, and can pull its centre too, which comes out at −3.66 eV, so neither is given as a value.", "Part of Sb 5p lies far down, among the s bands, which pull its lower mark down to −9.7 eV, and can pull its centre too, which comes out at −4.53 eV, so neither is given as a value.", "Within 1.5 eV of the Fermi level the density of states, per eV and atom and averaged over about 0.1 eV, is highest (1.30) at +0.60 eV. Unaveraged, it is under 0.002, as in a gap or a very light band, from about −0.72 to −0.42 eV."]}, "run_times": {"this_property": ["Our DFT code, r²SCAN+rVV10 single point with density of states (12 atoms, 300 k-points, 972-point k-mesh for the density of states): 31 s on 16 vCPUs (AMD EPYC)."]}}